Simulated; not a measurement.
{"formula": "MgPdF6", "space_group": "R-3", "property": "Bader charges", "method": {"name": "r²SCAN, with Bader's analysis of the density", "program": "our DFT code", "known_error": "In our tests on over 100 crystals, our DFT code's and VASP's mean charges of an element differed by 0.01 e in the median, and by about 0.3 e at most, in perchlorates, where our DFT code's match a calculation with all the electrons."}, "notes": ["A Bader charge is not an oxidation state: in a salt it's usually smaller, and in an alloy it also counts how the atoms share the space.", "Our own script averages the atoms' charges, and gives any maximum of the density on a bond between two like atoms of a non-metal or metalloid to those atoms.", "The remaining notes are on the crystal's structure and ground state.", "In our tests on compounds of Rh, Ir, Pd, Pt or Au with oxygen or a halogen, the gap in r²SCAN was typically 30 to 50% narrower than HSE06's, which may itself be too wide."], "values": {"mean_charges_e": {"Mg": 1.81, "Pd": 1.96, "F": -0.63}, "mean_basin_volumes_Å3": {"Mg": 4.5, "Pd": 10.2, "F": 13.5}}, "structure": {"cell": {"a": 4.954, "c": 13.546}, "sites": [["Mg", "3a", 0, 0, 0], ["Pd", "3b", 0, 0, 0.5], ["F", "18f", 0.009, 0.3635, 0.2488]], "relaxed_in": "r²SCAN", "starting_structure": "a measured one from the Crystallography Open Database"}, "ground_state": {"method": "r²SCAN", "program": "our DFT code", "energy_above_hull_meV_per_atom": 0, "magnetic_order": "none"}, "run_times": {"this_property": ["Our DFT code, r²SCAN single point with Bader charges (8 atoms, 432 k-points): 8 s on 4 vCPUs (AMD EPYC)."]}}